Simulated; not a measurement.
{"formula": "MgZn2Fe3O8", "space_group": "R-3m", "property": "magnetic ground state among collinear orders", "method": {"name": "r²SCAN+U (U = 2.5 eV on Fe)", "program": "dft", "known_error": "On oxides and halides with a U in our tests, it told rightly whether a magnet has a net moment or is an antiferromagnet in 158 of 184, missed measured ordered moments by 0.3 μB on average, and gave an order to 10 of 11 that really have none. Its competing phases and elements may have used any of our builds. Put on one zero, their energies agreed within 0.13 meV per atom in nine of ten, but about one magnetic run in fifty ended in another state."}, "notes": ["The moments are spins alone, and a site's is that within a sphere whose radius is about 0.4 of its atom's shortest bond.", "A label such as O1 counts that element's sites, in the structure's order."], "caution": "Some of these results are doubtful; see the notes after them.", "structure": {"cell": {"a": 5.941, "c": 14.58}, "sites": [["Mg", "3a", 0, 0, 0], ["Zn", "6c", 0, 0, 0.3797], ["Fe", "9d", 0.5, 0, 0.5], ["O", "6c", 0, 0, 0.2429], ["O", "18h", 0.1534, 0.8466, 0.0907]], "relaxed_in": "r²SCAN+U (U = 2.5 eV on Fe)", "starting_structure": "a guess, made by putting other elements into another crystal's structure, and relaxing or resizing it with learned potentials"}, "values": {"magnetic_order": "antiferromagnetic", "kind_of_order_is_decided_in_this_method": true, "net_moment_μB_per_formula_unit": 0.0, "site_moments_μB": {"Fe": [3.88, -3.88], "O1": [0.23, -0.23], "O2": [0.12, -0.12]}, "list_of_orders": [{"order": "the ground state's order (spins opposed in none of the Fe–Fe pairs at 2.97 Å and half at 5.15 Å)", "energy_meV_per_magnetic_atom": -4.5}, {"order": "parallel spins", "energy_meV_per_magnetic_atom": 0}, {"order": "spins opposed in 2/3 of the Fe–Fe pairs at 2.97 Å and 2/3 at 5.15 Å", "energy_meV_per_magnetic_atom": 18.0}, {"order": "spins opposed in 1/3 of the Fe–Fe pairs at 2.97 Å and 3/4 at 5.15 Å", "energy_meV_per_magnetic_atom": 18.4}]}, "ground_state": {"method": "r²SCAN+U", "program": "dft", "energy_above_hull_meV_per_atom": 26}, "notes_on_the_results": {"notes": ["By their coarse meshes of k-points, the list's energies can be several meV off.", "Spins are parallel out to 2.97 Å, and opposed in half of the Fe–Fe pairs at 5.15 Å and in half at 5.95 Å. The spins form alternating (001) layers, 4.9 Å apart.", "This is the lowest state found from nine collinear starts. The list's distances and energies, per Fe, are from rougher runs with fewer k-points, on the structure relaxed from parallel spins. With the two compared states relaxed and with the full k-points, this state lies 4.9 meV per Fe below parallel spins. The list leaves out further states, from +21 up.", "The electrons with a U may settle in several states, and this is the lowest that a search found in this cell.", "The ground state's Fermi level lies about 0.2 eV below a gap of about 1.5 eV, with 2 holes between them for every 28 atoms.", "The crystal comes out as a metal with its U, which suits insulators: a U favours moments, and an order of charges or orbitals that would open a gap can be missed."]}}